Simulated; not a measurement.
{"material": "amorphous Zr₀.₉Al₀.₁O₁.₉₅ on monolayer WSe₂", "family": "amorphous insulators on monolayer channels", "design": {"channel": "WSe2", "host": "Zr", "guest": "Al", "share": 0.1, "nitrogen": 0}, "what": "one cell of amorphous Zr₀.₉Al₀.₁O₁.₉₅", "formula": "Al4Zr31O68", "method": "Quenched from the melt with the learned potential PET-MAD, which also gave the vibrations, and relaxed with its cell in r²SCAN (our DFT code). The gap with vibrations is from one snapshot, so its difference from the gap at rest is noisy. A gap is at Γ. It passes over one filled level for every 20 anions, and up to as many empty ones that are spread over fewer than ten atoms. The optical permittivity is from r²SCAN in VASP.", "check_against_measurements": {"summary": "This method failed its check, against 20 barriers for holes by photoemission on MoS₂ and WS₂ of one or more layers. A change of insulator was 1.31 eV off (root mean square), where 0.5 was allowed and predicting no change gives 1.28. The values were 1.0 eV off, and the worst, one each of TiO₂ and ZnO, 2.5 eV. Three changes of channel on silica were 0.95 eV off, against 0.57. Six conduction edges by internal photoemission were from 0.4 eV too low to 1.4 eV too high. These figures are from before hydrogen was tethered to the anions in the melt. The channel's gap, which the barrier for electrons subtracts, is unchecked, as are the density, the permittivity and the bonds.", "properties": {}}, "caveats": ["By our own rule, a cell is partly crystallised if its cations' strongest Bragg peak is over half a perfect crystal's. Glassy ones have 0.15 to 0.4 of it, and some lie between.", "The hybrid's gaps of these glasses can miss those of real films by about 2 eV either way. Silica's is 9.9 eV against a measured 8.9 (Afanas'ev and Stesmans, 2000)."], "quench_ps": 14.1, "partly_crystallised": false, "density_g_cm3": 5.006, "optical_permittivity_zz": 4.252, "gap_ev": {"r2scan": 4.137, "hse06": 5.227, "dielectric_dependent_pbe0": 5.854, "dielectric_dependent_pbe0_with_vibrations": 5.623}, "cations": {"Al": {"anions_around": 4.5, "median_bond_angstrom": 1.785}, "Zr": {"anions_around": 6.484, "median_bond_angstrom": 2.133}}, "largest_force_left_ev_angstrom": 0.054, "structure_from_learned_potential": {"lattice_angstrom": [[11.027, 0.0, 0.0], [0.0, 11.027, 0.0], [0.0, 0.0, 11.027]], "sites_fractional": [["O", 0.5336, 0.9528, 0.2401], ["O", 0.8293, 0.7096, 0.6148], ["O", 0.5293, 0.8066, 0.5454], ["O", 0.6672, 0.2823, 0.5589], ["Zr", 0.2896, 0.4983, 0.0383], ["Zr", 0.4747, 0.9366, 0.4164], ["O", 0.0497, 0.7834, 0.6882], ["Zr", 0.0025, 0.1489, 0.3375], ["O", 0.6808, 0.247, 0.2716], ["O", 0.3087, 0.1641, 0.6463], ["Zr", 0.0451, 0.1193, 0.7103], ["O", 0.8784, 0.129, 0.1915], ["Zr", 0.1354, 0.4039, 0.2581], ["O", 0.0018, 0.9266, 0.0959], ["O", 0.3032, 0.5073, 0.2294], ["Zr", 0.5245, 0.6376, 0.4474], ["Zr", 0.5915, 0.03, 0.9163], ["Zr", 0.5342, 0.3381, 0.9135], ["O", 0.7152, 0.9468, 0.6739], ["Zr", 0.5415, 0.3698, 0.2076], ["O", 0.3102, 0.4305, 0.6287], ["Zr", 0.2544, 0.6814, 0.3095], ["O", 0.9758, 0.0027, 0.8404], ["Al", 0.2175, 0.4999, 0.5107], ["O", 0.3165, 0.0124, 0.4356], ["O", 0.3407, 0.3447, 0.9273], ["O", 0.1154, 0.5673, 0.3775], ["O", 0.2597, 0.8614, 0.8805], ["O", 0.1685, 0.2042, 0.2822], ["O", 0.653, 0.3091, 0.0535], ["Zr", 0.2819, 0.3044, 0.757], ["O", 0.333, 0.7367, 0.1231], ["O", 0.6271, 0.6875, 0.3042], ["Zr", 0.8838, 0.0281, 0.0083], ["O", 0.0873, 0.5427, 0.6018], ["O", 0.9706, 0.8028, 0.445], ["O", 0.0992, 0.5387, 0.1099], ["O", 0.124, 0.772, 0.2183], ["O", 0.5804, 0.5472, 0.602], ["O", 0.214, 0.7808, 0.4645], ["Zr", 0.2682, 0.1914, 0.4556], ["Zr", 0.7407, 0.5742, 0.6991], ["Zr", 0.1075, 0.9137, 0.5073], ["Al", 0.7473, 0.6219, 0.2117], ["O", 0.575, 0.4479, 0.3896], ["O", 0.4212, 0.7719, 0.3378], ["O", 0.0911, 0.1322, 0.5138], ["Zr", 0.8248, 0.3075, 0.1313], ["O", 0.4767, 0.4609, 0.0603], ["Zr", 0.7551, 0.3613, 0.4113], ["Zr", 0.1688, 0.7041, 0.8111], ["O", 0.8194, 0.499, 0.5074], ["O", 0.49, 0.9535, 0.7625], ["O", 0.4305, 0.2659, 0.4428], ["O", 0.0709, 0.7456, 0.9531], ["O", 0.2987, 0.602, 0.8906], ["O", 0.2055, 0.1437, 0.8633], ["O", 0.6248, 0.6515, 0.0889], ["Zr", 0.5087, 0.7787, 0.1623], ["Zr", 0.7584, 0.108, 0.5826], ["O", 0.4757, 0.3101, 0.7382], ["O", 0.6971, 0.056, 0.0664], ["O", 0.354, 0.5761, 0.4556], ["Al", 0.0314, 0.4535, 0.7197], ["O", 0.192, 0.3352, 0.0915], ["O", 0.6286, 0.7231, 0.7772], ["O", 0.8687, 0.1962, 0.7077], ["O", 0.8464, 0.6995, 0.0945], ["Zr", 0.2949, 0.1851, 0.0601], ["Zr", 0.7038, 0.7393, 0.9498], ["O", 0.4281, 0.2357, 0.1716], ["O", 0.6635, 0.4424, 0.8334], ["O", 0.0933, 0.3076, 0.7248], ["O", 0.8454, 0.1847, 0.4398], ["O", 0.0736, 0.5381, 0.846], ["O", 0.6283, 0.0405, 0.4451], ["Zr", 0.9458, 0.8217, 0.2581], ["O", 0.7781, 0.9046, 0.9041], ["O", 0.8774, 0.6484, 0.3116], ["Zr", 0.4969, 0.3738, 0.568], ["O", 0.8745, 0.4432, 0.7297], ["Zr", 0.9522, 0.6287, 0.4806], ["O", 0.2519, 0.0162, 0.0986], ["O", 0.6616, 0.1888, 0.8436], ["O", 0.8697, 0.4313, 0.9956], ["O", 0.0424, 0.9758, 0.3363], ["O", 0.8412, 0.6628, 0.8503], ["Zr", 0.8873, 0.8591, 0.7326], ["Zr", 0.1822, 0.8578, 0.0634], ["Zr", 0.9678, 0.5872, 0.9955], ["Zr", 0.3107, 0.0129, 0.7879], ["O", 0.9516, 0.3433, 0.2773], ["Al", 0.5874, 0.8494, 0.6876], ["O", 0.438, 0.1227, 0.9374], ["O", 0.79, 0.9102, 0.2643], ["O", 0.1754, 0.9778, 0.6747], ["O", 0.5577, 0.8603, 0.0011], ["O", 0.8926, 0.2088, 0.9721], ["Zr", 0.6928, 0.056, 0.2564], ["O", 0.7395, 0.4598, 0.2255], ["Zr", 0.8054, 0.3116, 0.8435], ["O", 0.9312, 0.9921, 0.6055], ["O", 0.1895, 0.3629, 0.4343]]}, "structure_after_r2scan": {"lattice_angstrom": [[10.987, 0.201, -0.058], [0.201, 11.037, -0.017], [-0.058, -0.017, 11.01]], "sites_fractional": [["O", 0.533, 0.9522, 0.238], ["O", 0.8278, 0.713, 0.6167], ["O", 0.5383, 0.8071, 0.542], ["O", 0.664, 0.2863, 0.559], ["Zr", 0.2841, 0.4935, 0.0377], ["Zr", 0.4811, 0.9365, 0.4135], ["O", 0.0515, 0.7845, 0.6868], ["Zr", 0.0047, 0.1501, 0.3387], ["O", 0.68, 0.2503, 0.2732], ["O", 0.3175, 0.1574, 0.6499], ["Zr", 0.0458, 0.1199, 0.7129], ["O", 0.8763, 0.1295, 0.1924], ["Zr", 0.1362, 0.4015, 0.2594], ["O", 0.0008, 0.9225, 0.0948], ["O", 0.3069, 0.4991, 0.2314], ["Zr", 0.5266, 0.6389, 0.4453], ["Zr", 0.5927, 0.0314, 0.9085], ["Zr", 0.5364, 0.3534, 0.9121], ["O", 0.7128, 0.9543, 0.6785], ["Zr", 0.536, 0.3715, 0.2089], ["O", 0.302, 0.4281, 0.6307], ["Zr", 0.256, 0.6783, 0.3101], ["O", 0.9753, 0.0022, 0.8425], ["Al", 0.2135, 0.4996, 0.5103], ["O", 0.3227, 0.0144, 0.4313], ["O", 0.3419, 0.3373, 0.9312], ["O", 0.1184, 0.5689, 0.379], ["O", 0.2578, 0.852, 0.8789], ["O", 0.1719, 0.2006, 0.2847], ["O", 0.654, 0.3172, 0.0543], ["Zr", 0.2852, 0.2974, 0.7585], ["O", 0.3326, 0.7334, 0.1223], ["O", 0.6291, 0.691, 0.3036], ["Zr", 0.8816, 0.0282, 0.0097], ["O", 0.0827, 0.5439, 0.6029], ["O", 0.9663, 0.8047, 0.446], ["O", 0.1013, 0.5394, 0.1127], ["O", 0.1246, 0.7701, 0.2182], ["O", 0.5805, 0.5506, 0.6025], ["O", 0.214, 0.7812, 0.4627], ["Zr", 0.2696, 0.1898, 0.4615], ["Zr", 0.742, 0.5765, 0.6981], ["Zr", 0.1035, 0.9125, 0.5102], ["Al", 0.7491, 0.6219, 0.2119], ["O", 0.572, 0.4507, 0.3885], ["O", 0.4204, 0.7709, 0.3377], ["O", 0.0924, 0.13, 0.5146], ["Zr", 0.8251, 0.3103, 0.1331], ["O", 0.4735, 0.4658, 0.0603], ["Zr", 0.7537, 0.3641, 0.4135], ["Zr", 0.1712, 0.6968, 0.81], ["O", 0.8176, 0.5027, 0.5086], ["O", 0.4883, 0.9493, 0.7598], ["O", 0.4261, 0.2714, 0.4439], ["O", 0.0723, 0.7395, 0.9516], ["O", 0.3036, 0.5947, 0.8899], ["O", 0.2001, 0.1439, 0.8596], ["O", 0.6264, 0.6513, 0.087], ["Zr", 0.5074, 0.779, 0.1592], ["Zr", 0.7564, 0.1127, 0.5799], ["O", 0.4752, 0.3212, 0.7381], ["O", 0.6921, 0.0622, 0.0621], ["O", 0.3573, 0.5699, 0.4619], ["Al", 0.0325, 0.4513, 0.7193], ["O", 0.1899, 0.3313, 0.0917], ["O", 0.631, 0.7261, 0.7768], ["O", 0.8659, 0.1963, 0.711], ["O", 0.8474, 0.6971, 0.0944], ["Zr", 0.2966, 0.1804, 0.0611], ["Zr", 0.7054, 0.7405, 0.9509], ["O", 0.4335, 0.2331, 0.1676], ["O", 0.6647, 0.4518, 0.8341], ["O", 0.0953, 0.3048, 0.7176], ["O", 0.8486, 0.1911, 0.4436], ["O", 0.0805, 0.5294, 0.8479], ["O", 0.6333, 0.0419, 0.4407], ["Zr", 0.9459, 0.8207, 0.2581], ["O", 0.7793, 0.9044, 0.9047], ["O", 0.879, 0.6493, 0.3114], ["Zr", 0.4875, 0.3852, 0.5659], ["O", 0.8761, 0.4418, 0.7327], ["Zr", 0.9485, 0.632, 0.4828], ["O", 0.2485, 0.0124, 0.0917], ["O", 0.6561, 0.1966, 0.8484], ["O", 0.8718, 0.4314, 0.9982], ["O", 0.039, 0.9747, 0.3371], ["O", 0.8449, 0.661, 0.8512], ["Zr", 0.8893, 0.8638, 0.7348], ["Zr", 0.1808, 0.8534, 0.0616], ["Zr", 0.9685, 0.5844, 0.9934], ["Zr", 0.3099, 0.0048, 0.7944], ["O", 0.9545, 0.3424, 0.2763], ["Al", 0.5919, 0.8511, 0.6846], ["O", 0.4289, 0.1064, 0.9331], ["O", 0.7882, 0.9112, 0.2501], ["O", 0.176, 0.9768, 0.6753], ["O", 0.5609, 0.8637, 0.0019], ["O", 0.8917, 0.2084, 0.974], ["Zr", 0.6885, 0.0592, 0.2499], ["O", 0.7403, 0.4617, 0.2305], ["Zr", 0.8049, 0.3129, 0.8451], ["O", 0.9296, 0.9937, 0.6069], ["O", 0.183, 0.3611, 0.4373]]}, "run_times": ["r²SCAN and HSE06 on the channel in our DFT code, 2 runs (3 to 12 atoms): 24 to 45 s each on 16 vCPUs (AMD EPYC, Intel Xeon).", "melt, quench and vibrations of the glass with PET-MAD, 6 runs (103 atoms): 2,084 to 2,220 s each on 4 vCPUs (AMD EPYC).", "r²SCAN relaxation of the glass in our DFT code, 6 runs (103 atoms): 127 to 911 s each on 16 vCPUs (AMD EPYC, Intel Xeon).", "levels of the glass in our DFT code, once with HSE06 and twice with dielectric-dependent PBE0, 6 runs (103 atoms): 203 to 425 s each on 16 vCPUs (AMD EPYC, Intel Xeon).", "melt and quench of the film with PET-MAD, 16 runs (130 atoms): 946 to 2,653 s each on 4 vCPUs (AMD EPYC, Intel Xeon).", "relaxation of the sheet on the film with PET-MAD and D3, 16 runs (166 atoms): 270 to 628 s each on 4 vCPUs (AMD EPYC, Intel Xeon).", "r²SCAN+rVV10 relaxation of the stack in our DFT code, 16 runs (166 atoms): 73 to 210 s each on 16 vCPUs (AMD EPYC, Intel Xeon)."]}